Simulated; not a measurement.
{"formula": "La4SbSe2S", "space_group": "Imma", "property": "band gap", "method": {"name": "HSE06, without phonons or spin–orbit coupling", "program": "dft", "known_error": "In our tests HSE06 closed several narrow gaps, of up to 0.3 eV, and an optical one of 0.75 eV. A zero can also be false where the real crystal has a lower symmetry."}, "notes": ["The calculation keeps the crystal's symmetry, so it could miss a gap that needs orbitals or charges to order, or atoms to pair."], "structure": {"cell": {"a": 8.679, "b": 8.72, "c": 12.31}, "sites": [["La", "8h", 0, 0.0104, 0.7452], ["La", "8i", 0.2399, 0.25, 0.5056], ["Sb", "4a", 0, 0, 0], ["Se", "4b", 0, 0, 0.5], ["Se", "4c", 0.25, 0.25, 0.25], ["S", "4d", 0.25, 0.25, 0.75]], "relaxed_in": "r²SCAN+rVV10", "starting_structure": "a calculated one from the Alexandria database"}, "values": {"band_gap_eV": 0.0, "band_gap_with_spin_orbit_eV": null}, "ground_state": {"method": "r²SCAN+rVV10", "program": "dft", "energy_above_hull_meV_per_atom": 33, "band_gap_eV": 0.0, "band_gap_with_spin_orbit_eV": 0.0, "magnetic_order": "none"}, "notes_on_the_results": {"notes": ["HSE06 with spin–orbit coupling wasn't run, since so plain a metal would have no gap with it either."]}, "run_times": {"this_property": ["HSE06 single point with band energies (16 atoms, 3×3×3 k-mesh, bands at 10 k-points): 65 s on 16 vCPUs (Intel Xeon)."]}}